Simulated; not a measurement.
{"series": "The Al vacancy on Al3Hf (D022)", "what_changes": "the face", "about": "These values are gathered from the members' own records, and the series may have further members that aren't given here. A pair of members is compared in the methods that have both. The methods disagree on it if two put it in opposite orders, each by more than any stated margin, and it's otherwise too close to tell if one is within that margin. Signs are counted likewise. A percentage is null where the mean size is within the margin. Agreement between methods doesn't show that they're right.", "quantities": [{"quantity": "its migration barrier in the easiest direction, in eV", "methods_and_checks": ["Plane-wave DFT, on the structures of each member's meta-GGA, which began from a learned potential's search. PBEsol and RPBE are single points. A migration barrier is the highest saddle of the lowest route found on which the defect advances without end, over the lowest form that has the same atoms, which needn't lie on that route. The faces are bare and relaxed, and are ideal cuts unless a note says otherwise. A plane's energy here is the mean of an ideal cut's two sides, so a single face of another plane can be lower. This method missed its lab check. The main method differed from 11 measured barriers of a metal's own adatom, on faces of Al, Cu, Ir, Rh and W, by 22% on average (9 too high), and gave no value for 1 more. Our limit for passing is 20%. Vacancies, formation energies and compounds' faces are unchecked."], "members": [{"member": "(001)", "note": "Its cell has 80 sites. Its face's top atoms have shifted, to a form that DFT puts under the ideal cut.", "r²SCAN": 0.45, "PBEsol": 0.42, "RPBE": 0.41}, {"member": "(101)", "note": "Its cell has 96 sites.", "r²SCAN": 0.55, "PBEsol": 0.51, "RPBE": 0.47}, {"member": "(112)", "note": "Its cell has 80 sites. In r²SCAN the Al vacancy on (112) rests at 0 K as Hf vacancy and Hf on Al's site, which is 0.33 eV lower, and its barrier counts from there. From the route's own lowest form its barrier is 0.52 eV in r²SCAN. Its face's top atoms have shifted, to a form that DFT puts under the ideal cut.", "r²SCAN": 0.85, "PBEsol": 0.91, "RPBE": 0.82}], "agreement": {"margin": 0.05, "all methods": {"on_each_member's_sign": {"agree": 3, "disagree": 0}, "on_each_pair's_order": {"agree": 3, "disagree": 0}}, "PBEsol against r²SCAN": {"on_each_member's_sign": {"agree": 3, "disagree": 0}, "on_each_pair's_order": {"agree": 3, "disagree": 0}, "mean_difference": -0.00333, "mean_absolute_difference_as_percent_of_the_mean_size": 7.0, "mean_absolute_difference_in_changes_between_members_as_percent_of_their_mean_size": 25.0}, "RPBE against r²SCAN": {"on_each_member's_sign": {"agree": 3, "disagree": 0}, "on_each_pair's_order": {"agree": 3, "disagree": 0}, "mean_difference": -0.05, "mean_absolute_difference_as_percent_of_the_mean_size": 8.1, "mean_absolute_difference_in_changes_between_members_as_percent_of_their_mean_size": 12.5}}}, {"quantity": "its activation energy in the easiest direction, with its effective formation from the bulk at the exact composition, in eV", "methods_and_checks": ["Plane-wave DFT, on the structures of each member's meta-GGA, which began from a learned potential's search. PBEsol and RPBE are single points. A migration barrier is the highest saddle of the lowest route found on which the defect advances without end, over the lowest form that has the same atoms, which needn't lie on that route. The faces are bare and relaxed, and are ideal cuts unless a note says otherwise. A plane's energy here is the mean of an ideal cut's two sides, so a single face of another plane can be lower. This method missed its lab check. The main method differed from 11 measured barriers of a metal's own adatom, on faces of Al, Cu, Ir, Rh and W, by 22% on average (9 too high), and gave no value for 1 more. Our limit for passing is 20%. Vacancies, formation energies and compounds' faces are unchecked."], "members": [{"member": "(001)", "note": "Its cell has 80 sites. Its face's top atoms have shifted, to a form that DFT puts under the ideal cut.", "r²SCAN": 0.64, "PBEsol": 0.75, "RPBE": 0.65}, {"member": "(101)", "note": "Its cell has 96 sites.", "r²SCAN": 0.72, "PBEsol": 0.76}, {"member": "(112)", "note": "Its cell has 80 sites. In r²SCAN the Al vacancy on (112) rests at 0 K as Hf vacancy and Hf on Al's site, which is 0.33 eV lower, and its barrier counts from there. From the route's own lowest form its barrier is 0.52 eV in r²SCAN. Its face's top atoms have shifted, to a form that DFT puts under the ideal cut.", "r²SCAN": 1.9, "PBEsol": 1.9, "RPBE": 1.69}], "agreement": {"margin": 0.05, "all methods": {"on_each_member's_sign": {"agree": 3, "disagree": 0}, "on_each_pair's_order": {"agree": 2, "disagree": 0, "too_close_to_tell": 1}}, "PBEsol against r²SCAN": {"on_each_member's_sign": {"agree": 3, "disagree": 0}, "on_each_pair's_order": {"agree": 2, "disagree": 0, "too_close_to_tell": 1}, "mean_difference": 0.05, "mean_absolute_difference_as_percent_of_the_mean_size": 4.6, "mean_absolute_difference_in_changes_between_members_as_percent_of_their_mean_size": 8.7}, "RPBE against r²SCAN": {"on_each_member's_sign": {"agree": 2, "disagree": 0}, "on_each_pair's_order": {"agree": 1, "disagree": 0}, "mean_difference": -0.1, "mean_absolute_difference_as_percent_of_the_mean_size": 8.7, "mean_absolute_difference_in_changes_between_members_as_percent_of_their_mean_size": 17.5}}}]}